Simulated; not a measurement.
{"material": "amorphous Si₀.₈Ga₀.₂O₁.₉ on Ge", "family": "amorphous insulators on silicon, germanium and other cubic channels", "design": {"channel": "Ge", "host": "Si", "guest": "Ga", "share": 0.2, "nitrogen": 0}, "what": "one periodic stack of amorphous Si₀.₈Ga₀.₂O₁.₉ and Ge(001), with two interfaces", "formula": "Ga10Ge88O111Si40", "method": "A stack is periodic, with two abrupt interfaces on Ge(001), and has no native oxide, interlayer, hydrogen or fixed charge. The insulator has just enough extra anions to take the electrons of the faces' cut bonds. The insulator was melted and quenched between the faces by the learned potential PET-MAD, with every mass set to 25 u, under restraints that keep the channel whole, its back bonds free of anions, the anions apart and the film unpolarised. Then r²SCAN relaxed it for up to about eight steps at one k-point, with the channel's inner planes held, and lined up the two sides by the potentials at their atoms. The insulator's edges are medians over 6 cells of the glass alone, which PET-MAD quenched and r²SCAN relaxed. They are from PBE0 with 1/ε∞ of exact exchange, in one snapshot of PET-MAD's zero-point and 300 K vibrations. The channel's edges are HSE06's at r²SCAN's lattice, with the valence edge raised as spin–orbit coupling raises r²SCAN's. The code is our DFT code, but for the channel's lattice and spin–orbit shift and the glass's ε∞, which are VASP's.", "check_against_measurements": {"summary": "This method failed its check, against internal photoemission from one group on 12 channels and photoemission from seven groups on silicon. Between channels, a change in the insulator's conduction edge over the channel's valence edge was 0.68 eV off (root mean square), where 0.5 was allowed and predicting no change gives 0.70. A change of insulator was 0.69 eV off for electrons, against 0.64, and 0.87 for holes, against 0.92. Without silica, both were about twice as far off as predicting no change. Against internal photoemission, the conduction edges of insulators other than silica lay 0.5 eV too low on silicon, on average, and 0.5 eV too high on germanium. Barriers for holes were 0.7 eV too high on average, and Al₂O₃'s and HfO₂'s on silicon 0.9 to 2.3 eV too high. Nine of the alloy channels weren't compared, SiGe among them. The channel's gap, which the barrier for electrons subtracts, is unchecked, as are the density, the permittivity and the bonds.", "properties": {}}, "caveats": ["The potential feels no long-range field, and it sets where the ions near the interface end up, and so the interface's dipole. Melting eight pairs again in r²SCAN moved their mean barriers by up to 0.7 eV, and the standard errors leave that out.", "A stack has a gap if r²SCAN gives it over 0.3 eV at its one k-point. The others are averaged in, and the mean is unsound if they are the majority.", "By our own rule, a cell is partly crystallised if its cations' strongest Bragg peak is over half a perfect crystal's. Glassy ones have 0.15 to 0.4 of it, and some lie between.", "The hybrid's gaps of these glasses can miss those of real films by about 2 eV either way. Silica's is 9.9 eV against a measured 8.9 (Afanas'ev and Stesmans, 2000)."], "this_stack": {"electron_barrier_ev": 4.324, "hole_barrier_ev": 3.277, "r2scan_gap_at_one_k_point_ev": 0.403}, "mean_of_all_stacks": {"electron_barrier_ev": 3.318, "hole_barrier_ev": 4.284, "percent_with_a_gap": 90.0}, "partly_crystallised": false, "strongest_bragg_peak_of_the_cations": 0.209, "mean_atom_of_the_channel_faces": {"bonds_to_insulator_anions": 1.875, "bonds_to_insulator_cations": 0.0, "bonds_along_the_face": 0.125, "share_with_under_four_bonds": 0.0}, "largest_force_left_ev_angstrom": 0.052, "quench_ps": 13.8, "structure_from_learned_potential": {"lattice_angstrom": [[11.361, 0.0, 0.0], [0.0, 11.361, 0.0], [0.0, 0.0, 34.144]], "sites_fractional": [["Ge", 0.964, 0.9581, 0.4133], ["Ge", 0.2412, 0.2341, 0.4203], ["Ge", 0.0265, 0.5165, 0.414], ["Ge", 0.2248, 0.7316, 0.4114], ["Ge", 0.5129, 0.0109, 0.4105], ["Ge", 0.7316, 0.2179, 0.4235], ["Ge", 0.5073, 0.5231, 0.4181], ["Ge", 0.7986, 0.8051, 0.4061], ["Ge", 0.1403, 0.3773, 0.3751], ["Ge", 0.3655, 0.1214, 0.374], ["Ge", 0.1153, 0.8705, 0.371], ["Ge", 0.3828, 0.6359, 0.3727], ["Ge", 0.6226, 0.3707, 0.3812], ["Ge", 0.8796, 0.1276, 0.3774], ["Ge", 0.634, 0.8828, 0.3681], ["Ge", 0.8762, 0.6245, 0.3754], ["Ge", 0.0052, 0.2545, 0.3353], ["Ge", 0.2459, 0.9968, 0.3327], ["Ge", 0.9955, 0.7439, 0.3307], ["Ge", 0.2578, 0.5037, 0.3329], ["Ge", 0.4973, 0.2505, 0.3354], ["Ge", 0.7579, 0.013, 0.3309], ["Ge", 0.5047, 0.7558, 0.331], ["Ge", 0.7456, 0.4962, 0.3362], ["Ge", 0.125, 0.125, 0.2911], ["Ge", 0.375, 0.375, 0.2911], ["Ge", 0.125, 0.625, 0.2911], ["Ge", 0.375, 0.875, 0.2911], ["Ge", 0.625, 0.125, 0.2911], ["Ge", 0.875, 0.375, 0.2911], ["Ge", 0.625, 0.625, 0.2911], ["Ge", 0.875, 0.875, 0.2911], ["Ge", 0.0, 0.0, 0.2495], ["Ge", 0.25, 0.25, 0.2495], ["Ge", 0.0, 0.5, 0.2495], ["Ge", 0.25, 0.75, 0.2495], ["Ge", 0.5, 0.0, 0.2495], ["Ge", 0.75, 0.25, 0.2495], ["Ge", 0.5, 0.5, 0.2495], ["Ge", 0.75, 0.75, 0.2495], ["Ge", 0.125, 0.375, 0.208], ["Ge", 0.375, 0.125, 0.208], ["Ge", 0.125, 0.875, 0.208], ["Ge", 0.375, 0.625, 0.208], ["Ge", 0.625, 0.375, 0.208], ["Ge", 0.875, 0.125, 0.208], ["Ge", 0.625, 0.875, 0.208], ["Ge", 0.875, 0.625, 0.208], ["Ge", 0.0, 0.25, 0.1664], ["Ge", 0.25, 0.0, 0.1664], ["Ge", 0.0, 0.75, 0.1664], ["Ge", 0.25, 0.5, 0.1664], ["Ge", 0.5, 0.25, 0.1664], ["Ge", 0.75, 0.0, 0.1664], ["Ge", 0.5, 0.75, 0.1664], ["Ge", 0.75, 0.5, 0.1664], ["Ge", 0.125, 0.125, 0.1248], ["Ge", 0.375, 0.375, 0.1248], ["Ge", 0.125, 0.625, 0.1248], ["Ge", 0.375, 0.875, 0.1248], ["Ge", 0.625, 0.125, 0.1248], ["Ge", 0.875, 0.375, 0.1248], ["Ge", 0.625, 0.625, 0.1248], ["Ge", 0.875, 0.875, 0.1248], ["Ge", 0.0006, 0.0002, 0.0821], ["Ge", 0.2552, 0.2414, 0.0817], ["Ge", 0.001, 0.4999, 0.0798], ["Ge", 0.2489, 0.7473, 0.0832], ["Ge", 0.5118, 0.9955, 0.0835], ["Ge", 0.7492, 0.2502, 0.0823], ["Ge", 0.4956, 0.5056, 0.0862], ["Ge", 0.7599, 0.743, 0.0809], ["Ge", 0.128, 0.3672, 0.0407], ["Ge", 0.3968, 0.1205, 0.0412], ["Ge", 0.1381, 0.8816, 0.0418], ["Ge", 0.3682, 0.6144, 0.0429], ["Ge", 0.6279, 0.3956, 0.0464], ["Ge", 0.8599, 0.1101, 0.0401], ["Ge", 0.6344, 0.8695, 0.0408], ["Ge", 0.88, 0.6238, 0.0325], ["Ge", 0.9797, 0.2481, 0.0052], ["Ge", 0.3073, 0.9616, 0.0021], ["Ge", 0.0039, 0.7778, 0.998], ["Ge", 0.2848, 0.4572, 0.9999], ["Ge", 0.5098, 0.2742, 0.0048], ["Ge", 0.7677, 0.9596, 0.9898], ["Ge", 0.4969, 0.7445, 0.007], ["Ge", 0.6987, 0.5403, 0.9944], ["O", 0.4068, 0.6999, 0.6647], ["O", 0.5785, 0.6395, 0.6153], ["O", 0.6734, 0.7197, 0.5145], ["Si", 0.6265, 0.709, 0.4705], ["O", 0.8283, 0.2124, 0.5489], ["O", 0.215, 0.5174, 0.9602], ["O", 0.7106, 0.8032, 0.4483], ["Si", 0.3941, 0.8467, 0.4745], ["O", 0.9034, 0.3888, 0.7901], ["Si", 0.2815, 0.2871, 0.8864], ["O", 0.4375, 0.3203, 0.5785], ["O", 0.3048, 0.1568, 0.7068], ["O", 0.4708, 0.1021, 0.6516], ["O", 0.1407, 0.8627, 0.5433], ["Si", 0.2531, 0.938, 0.8056], ["Si", 0.144, 0.1522, 0.8202], ["O", 0.8139, 0.2485, 0.8404], ["O", 0.7174, 0.9666, 0.9401], ["Si", 0.1075, 0.8707, 0.6912], ["O", 0.3771, 0.5005, 0.4463], ["O", 0.5187, 0.3147, 0.7187], ["Si", 0.9565, 0.5582, 0.8689], ["O", 0.5949, 0.6455, 0.8843], ["Si", 0.6512, 0.9935, 0.7573], ["Si", 0.8241, 0.4644, 0.6654], ["O", 0.8357, 0.8281, 0.8836], ["O", 0.107, 0.0481, 0.9117], ["O", 0.3837, 0.9173, 0.7888], ["Si", 0.5271, 0.2825, 0.8556], ["O", 0.522, 0.5026, 0.6749], ["O", 0.4886, 0.7425, 0.4683], ["O", 0.5935, 0.6485, 0.9784], ["O", 0.4036, 0.3679, 0.9816], ["O", 0.8928, 0.8225, 0.5336], ["Si", 0.8129, 0.0627, 0.6872], ["O", 0.6109, 0.4755, 0.565], ["O", 0.755, 0.9967, 0.7244], ["O", 0.0472, 0.0548, 0.8405], ["Si", 0.5344, 0.37, 0.547], ["Si", 0.8321, 0.2656, 0.7926], ["O", 0.0951, 0.7671, 0.9567], ["O", 0.9093, 0.1485, 0.7822], ["Si", 0.3746, 0.7875, 0.7008], ["Si", 0.1201, 0.9711, 0.8729], ["O", 0.5458, 0.0897, 0.7442], ["O", 0.9697, 0.4335, 0.4511], ["O", 0.7043, 0.1093, 0.6607], ["O", 0.9963, 0.0334, 0.5324], ["Si", 0.3344, 0.3851, 0.605], ["Si", 0.1409, 0.3752, 0.5377], ["O", 0.3162, 0.3056, 0.6439], ["O", 0.696, 0.4492, 0.9478], ["O", 0.6077, 0.168, 0.8676], ["Si", 0.4725, 0.8098, 0.778], ["O", 0.2431, 0.3804, 0.7138], ["Si", 0.2595, 0.943, 0.5378], ["O", 0.1644, 0.8328, 0.7961], ["O", 0.2467, 0.6969, 0.9011], ["O", 0.4577, 0.4172, 0.51], ["Si", 0.3524, 0.3991, 0.4796], ["O", 0.4992, 0.7439, 0.8195], ["O", 0.6157, 0.268, 0.5285], ["Si", 0.6033, 0.7478, 0.852], ["Si", 0.9956, 0.9958, 0.6311], ["O", 0.3671, 0.8624, 0.5204], ["O", 0.785, 0.4123, 0.51], ["O", 0.8799, 0.6342, 0.496], ["Si", 0.9911, 0.6504, 0.7038], ["O", 0.2494, 0.9525, 0.854], ["Si", 0.4701, 0.5918, 0.6427], ["Ga", 0.5589, 0.2506, 0.7652], ["Ga", 0.9725, 0.1701, 0.5627], ["O", 0.607, 0.3959, 0.8647], ["O", 0.115, 0.2339, 0.6707], ["O", 0.6128, 0.1184, 0.4259], ["O", 0.7257, 0.4121, 0.6953], ["O", 0.0328, 0.4634, 0.5384], ["O", 0.861, 0.326, 0.9807], ["O", 0.1145, 0.9662, 0.6558], ["O", 0.7239, 0.7333, 0.8258], ["O", 0.7824, 0.6441, 0.5713], ["O", 0.6157, 0.876, 0.8753], ["Si", 0.6831, 0.5653, 0.5934], ["O", 0.8846, 0.973, 0.6601], ["Si", 0.7543, 0.277, 0.5157], ["O", 0.2746, 0.0453, 0.9606], ["O", 0.0325, 0.4566, 0.8481], ["O", 0.7757, 0.2135, 0.4722], ["O", 0.0067, 0.9725, 0.4609], ["O", 0.5817, 0.1136, 0.5918], ["O", 0.1188, 0.1735, 0.4426], ["Si", 0.5976, 0.1625, 0.6367], ["O", 0.0276, 0.7601, 0.6761], ["O", 0.891, 0.8699, 0.9797], ["O", 0.714, 0.2746, 0.7687], ["Ga", 0.6768, 0.5117, 0.8904], ["O", 0.2548, 0.423, 0.8766], ["O", 0.2359, 0.8158, 0.7009], ["O", 0.5924, 0.8644, 0.7599], ["O", 0.0443, 0.6095, 0.9036], ["O", 0.9641, 0.6928, 0.7481], ["O", 0.2266, 0.4091, 0.5006], ["O", 0.5915, 0.3017, 0.6447], ["O", 0.2138, 0.0695, 0.7897], ["O", 0.7583, 0.4926, 0.6248], ["O", 0.4032, 0.8502, 0.9826], ["Si", 0.5896, 0.3821, 0.6852], ["O", 0.2737, 0.8089, 0.4524], ["O", 0.0668, 0.1556, 0.9756], ["Si", 0.7359, 0.9257, 0.895], ["Si", 0.1693, 0.1273, 0.9443], ["Si", 0.9868, 0.2757, 0.6858], ["Ga", 0.9233, 0.483, 0.5004], ["Si", 0.2484, 0.2667, 0.6844], ["O", 0.6259, 0.5843, 0.4458], ["O", 0.7962, 0.0432, 0.8723], ["Si", 0.8115, 0.7051, 0.5294], ["O", 0.2369, 0.0439, 0.506], ["O", 0.0485, 0.9277, 0.7297], ["O", 0.376, 0.5181, 0.6156], ["O", 0.122, 0.4786, 0.7759], ["O", 0.7031, 0.0246, 0.7995], ["Si", 0.1136, 0.737, 0.911], ["O", 0.9212, 0.3634, 0.6552], ["O", 0.3523, 0.2767, 0.4542], ["Si", 0.7456, 0.1815, 0.8741], ["O", 0.2281, 0.1951, 0.8555], ["O", 0.6311, 0.2355, 0.9725], ["O", 0.4429, 0.9096, 0.6947], ["O", 0.309, 0.9965, 0.5795], ["Ga", 0.0281, 0.8232, 0.7693], ["O", 0.7814, 0.2433, 0.915], ["O", 0.8817, 0.5808, 0.6842], ["O", 0.1055, 0.5626, 0.7038], ["O", 0.8339, 0.52, 0.8866], ["O", 0.1255, 0.6277, 0.4311], ["Ga", 0.4297, 0.0636, 0.7043], ["O", 0.9952, 0.1264, 0.6124], ["O", 0.9437, 0.6662, 0.838], ["Ga", 0.4337, 0.0609, 0.5994], ["O", 0.217, 0.3845, 0.5781], ["Ga", 0.2319, 0.5407, 0.9087], ["O", 0.09, 0.2399, 0.5314], ["Si", 0.7425, 0.309, 0.9543], ["Si", 0.0382, 0.4019, 0.8044], ["Si", 0.126, 0.4461, 0.7295], ["O", 0.9812, 0.9006, 0.5965], ["Ga", 0.8602, 0.0296, 0.8123], ["O", 0.9094, 0.873, 0.8091], ["Ga", 0.0934, 0.0883, 0.4887], ["O", 0.0677, 0.8424, 0.8831], ["O", 0.4214, 0.2725, 0.8872], ["Si", 0.0017, 0.8987, 0.5502], ["O", 0.4494, 0.9639, 0.4545], ["O", 0.4133, 0.731, 0.7435], ["Si", 0.8531, 0.7736, 0.8393], ["O", 0.0159, 0.3556, 0.7239], ["O", 0.0939, 0.2715, 0.8036], ["O", 0.4835, 0.274, 0.8109], ["O", 0.2234, 0.2495, 0.9284], ["O", 0.8987, 0.1708, 0.6978]]}, "structure_after_r2scan": {"lattice_angstrom": [[11.361, 0.0, 0.0], [0.0, 11.361, 0.0], [0.0, 0.0, 34.144]], "sites_fractional": [["Ge", 0.9644, 0.961, 0.4149], ["Ge", 0.242, 0.2322, 0.4218], ["Ge", 0.0262, 0.5195, 0.4152], ["Ge", 0.2239, 0.7333, 0.4116], ["Ge", 0.5114, 0.0105, 0.4128], ["Ge", 0.7308, 0.2201, 0.4242], ["Ge", 0.5023, 0.5254, 0.4195], ["Ge", 0.8001, 0.8064, 0.4084], ["Ge", 0.1391, 0.376, 0.3757], ["Ge", 0.3652, 0.1205, 0.374], ["Ge", 0.114, 0.8733, 0.3718], ["Ge", 0.3808, 0.636, 0.373], ["Ge", 0.6199, 0.3734, 0.3824], ["Ge", 0.8788, 0.1285, 0.3782], ["Ge", 0.6318, 0.8799, 0.3697], ["Ge", 0.8743, 0.6266, 0.3752], ["Ge", 0.0043, 0.2536, 0.3355], ["Ge", 0.2454, 0.9959, 0.3326], ["Ge", 0.9963, 0.7451, 0.3314], ["Ge", 0.2567, 0.5026, 0.3335], ["Ge", 0.4984, 0.2508, 0.3361], ["Ge", 0.7558, 0.0113, 0.3324], ["Ge", 0.5037, 0.7554, 0.3313], ["Ge", 0.7454, 0.4957, 0.3364], ["Ge", 0.125, 0.125, 0.2911], ["Ge", 0.375, 0.375, 0.2911], ["Ge", 0.125, 0.625, 0.2911], ["Ge", 0.375, 0.875, 0.2911], ["Ge", 0.625, 0.125, 0.2911], ["Ge", 0.875, 0.375, 0.2911], ["Ge", 0.625, 0.625, 0.2911], ["Ge", 0.875, 0.875, 0.2911], ["Ge", 0.0, 0.0, 0.2495], ["Ge", 0.25, 0.25, 0.2495], ["Ge", 0.0, 0.5, 0.2495], ["Ge", 0.25, 0.75, 0.2495], ["Ge", 0.5, 0.0, 0.2495], ["Ge", 0.75, 0.25, 0.2495], ["Ge", 0.5, 0.5, 0.2495], ["Ge", 0.75, 0.75, 0.2495], ["Ge", 0.125, 0.375, 0.208], ["Ge", 0.375, 0.125, 0.208], ["Ge", 0.125, 0.875, 0.208], ["Ge", 0.375, 0.625, 0.208], ["Ge", 0.625, 0.375, 0.208], ["Ge", 0.875, 0.125, 0.208], ["Ge", 0.625, 0.875, 0.208], ["Ge", 0.875, 0.625, 0.208], ["Ge", 0.0, 0.25, 0.1664], ["Ge", 0.25, 0.0, 0.1664], ["Ge", 0.0, 0.75, 0.1664], ["Ge", 0.25, 0.5, 0.1664], ["Ge", 0.5, 0.25, 0.1664], ["Ge", 0.75, 0.0, 0.1664], ["Ge", 0.5, 0.75, 0.1664], ["Ge", 0.75, 0.5, 0.1664], ["Ge", 0.125, 0.125, 0.1248], ["Ge", 0.375, 0.375, 0.1248], ["Ge", 0.125, 0.625, 0.1248], ["Ge", 0.375, 0.875, 0.1248], ["Ge", 0.625, 0.125, 0.1248], ["Ge", 0.875, 0.375, 0.1248], ["Ge", 0.625, 0.625, 0.1248], ["Ge", 0.875, 0.875, 0.1248], ["Ge", 0.9998, 0.9996, 0.0824], ["Ge", 0.253, 0.242, 0.0821], ["Ge", 0.9999, 0.4991, 0.0803], ["Ge", 0.2476, 0.7474, 0.0836], ["Ge", 0.509, 0.9981, 0.084], ["Ge", 0.749, 0.2496, 0.083], ["Ge", 0.4946, 0.506, 0.0865], ["Ge", 0.7587, 0.744, 0.0813], ["Ge", 0.1239, 0.3651, 0.0408], ["Ge", 0.3915, 0.1199, 0.0411], ["Ge", 0.1344, 0.8787, 0.0416], ["Ge", 0.3639, 0.6123, 0.0431], ["Ge", 0.625, 0.3921, 0.0472], ["Ge", 0.8561, 0.1078, 0.0405], ["Ge", 0.6304, 0.8704, 0.0421], ["Ge", 0.8758, 0.6215, 0.0331], ["Ge", 0.9758, 0.2443, 0.0062], ["Ge", 0.303, 0.9599, 0.0025], ["Ge", 0.9977, 0.7747, 0.9992], ["Ge", 0.2785, 0.4561, 0.0003], ["Ge", 0.5048, 0.2743, 0.0058], ["Ge", 0.7614, 0.9575, 0.9906], ["Ge", 0.4944, 0.743, 0.0091], ["Ge", 0.6943, 0.5361, 0.9961], ["O", 0.3899, 0.6958, 0.6656], ["O", 0.5639, 0.637, 0.6165], ["O", 0.663, 0.7218, 0.5161], ["Si", 0.6234, 0.7103, 0.4714], ["O", 0.8199, 0.2147, 0.5499], ["O", 0.2064, 0.5128, 0.9606], ["O", 0.7153, 0.8007, 0.4509], ["Si", 0.3918, 0.8509, 0.4749], ["O", 0.8953, 0.3856, 0.7907], ["Si", 0.2722, 0.2815, 0.8874], ["O", 0.4292, 0.3188, 0.578], ["O", 0.2928, 0.1546, 0.7068], ["O", 0.4633, 0.0954, 0.6528], ["O", 0.1333, 0.8572, 0.5434], ["Si", 0.2446, 0.9327, 0.8068], ["Si", 0.135, 0.1478, 0.8206], ["O", 0.8058, 0.2505, 0.8428], ["O", 0.7103, 0.9586, 0.9411], ["Si", 0.0934, 0.8685, 0.6928], ["O", 0.3707, 0.5018, 0.4469], ["O", 0.5062, 0.3137, 0.7209], ["Si", 0.9505, 0.5518, 0.868], ["O", 0.5898, 0.6428, 0.8846], ["Si", 0.6385, 0.9892, 0.7572], ["Si", 0.8102, 0.4608, 0.6667], ["O", 0.8273, 0.8228, 0.8841], ["O", 0.0969, 0.0408, 0.913], ["O", 0.3749, 0.9117, 0.7902], ["Si", 0.5173, 0.2748, 0.8578], ["O", 0.5083, 0.503, 0.6772], ["O", 0.4874, 0.7494, 0.466], ["O", 0.5924, 0.647, 0.9812], ["O", 0.3985, 0.3675, 0.9829], ["O", 0.8828, 0.822, 0.536], ["Si", 0.8021, 0.0623, 0.6875], ["O", 0.6034, 0.4735, 0.5658], ["O", 0.7424, 0.9959, 0.7245], ["O", 0.0389, 0.0511, 0.8413], ["Si", 0.527, 0.3691, 0.5471], ["Si", 0.8212, 0.2644, 0.7946], ["O", 0.0836, 0.7613, 0.9569], ["O", 0.897, 0.1469, 0.784], ["Si", 0.359, 0.783, 0.7019], ["Si", 0.1108, 0.9668, 0.8733], ["O", 0.5331, 0.0861, 0.7452], ["O", 0.9645, 0.4374, 0.4516], ["O", 0.6961, 0.1167, 0.6617], ["O", 0.9894, 0.0302, 0.5339], ["Si", 0.3252, 0.3801, 0.6046], ["Si", 0.1337, 0.3708, 0.5369], ["O", 0.3063, 0.2975, 0.6427], ["O", 0.6946, 0.4487, 0.9497], ["O", 0.6017, 0.1637, 0.8702], ["Si", 0.4623, 0.8044, 0.7781], ["O", 0.2335, 0.3789, 0.7121], ["Si", 0.2537, 0.9364, 0.5392], ["O", 0.1547, 0.8277, 0.798], ["O", 0.2389, 0.6941, 0.9026], ["O", 0.4519, 0.4208, 0.5104], ["Si", 0.3482, 0.3993, 0.4799], ["O", 0.4916, 0.7387, 0.8196], ["O", 0.6075, 0.2674, 0.528], ["Si", 0.5957, 0.7446, 0.8518], ["Si", 0.9852, 0.9941, 0.632], ["O", 0.3607, 0.8569, 0.5207], ["O", 0.7758, 0.4108, 0.5085], ["O", 0.869, 0.6339, 0.4983], ["Si", 0.9789, 0.6469, 0.7044], ["O", 0.2411, 0.9484, 0.8552], ["Si", 0.4558, 0.5884, 0.6439], ["Ga", 0.5469, 0.2463, 0.7666], ["Ga", 0.9623, 0.1665, 0.5633], ["O", 0.5925, 0.3903, 0.8688], ["O", 0.1034, 0.233, 0.6701], ["O", 0.6142, 0.1186, 0.4234], ["O", 0.7119, 0.4089, 0.6967], ["O", 0.0265, 0.4603, 0.5378], ["O", 0.8564, 0.3231, 0.9823], ["O", 0.1016, 0.9662, 0.6582], ["O", 0.7163, 0.7288, 0.8259], ["O", 0.7697, 0.6446, 0.5734], ["O", 0.6081, 0.8722, 0.8755], ["Si", 0.6703, 0.5646, 0.5949], ["O", 0.8711, 0.9716, 0.6598], ["Si", 0.7464, 0.2759, 0.5159], ["O", 0.268, 0.0414, 0.9609], ["O", 0.0284, 0.4519, 0.8473], ["O", 0.7716, 0.2085, 0.4731], ["O", 0.007, 0.9755, 0.4624], ["O", 0.5715, 0.1158, 0.5927], ["O", 0.1202, 0.1758, 0.4449], ["Si", 0.5862, 0.1638, 0.6378], ["O", 0.0114, 0.7595, 0.6775], ["O", 0.8853, 0.8695, 0.9826], ["O", 0.7004, 0.2748, 0.7726], ["Ga", 0.6711, 0.5088, 0.8892], ["O", 0.2502, 0.4183, 0.8781], ["O", 0.2199, 0.8102, 0.7031], ["O", 0.5812, 0.8596, 0.7595], ["O", 0.0379, 0.6032, 0.9031], ["O", 0.9551, 0.6864, 0.7493], ["O", 0.2203, 0.402, 0.4997], ["O", 0.5732, 0.3023, 0.6461], ["O", 0.2065, 0.0642, 0.7908], ["O", 0.7438, 0.4915, 0.6265], ["O", 0.3996, 0.8478, 0.9845], ["Si", 0.5749, 0.3811, 0.6868], ["O", 0.2731, 0.8186, 0.4508], ["O", 0.0613, 0.1478, 0.9775], ["Si", 0.7284, 0.9216, 0.8952], ["Si", 0.1606, 0.1216, 0.9448], ["Si", 0.9757, 0.2729, 0.686], ["Ga", 0.9142, 0.4829, 0.5013], ["Si", 0.2376, 0.2633, 0.6834], ["O", 0.6212, 0.5846, 0.4473], ["O", 0.7885, 0.0393, 0.8731], ["Si", 0.8006, 0.7053, 0.5315], ["O", 0.2332, 0.0421, 0.509], ["O", 0.0358, 0.925, 0.7317], ["O", 0.3638, 0.5126, 0.6168], ["O", 0.1152, 0.4743, 0.775], ["O", 0.6907, 0.0177, 0.7998], ["Si", 0.1046, 0.7324, 0.9111], ["O", 0.9056, 0.359, 0.656], ["O", 0.3558, 0.2774, 0.4541], ["Si", 0.74, 0.1778, 0.8756], ["O", 0.2155, 0.1919, 0.8566], ["O", 0.6252, 0.2359, 0.9735], ["O", 0.426, 0.9058, 0.6965], ["O", 0.3039, 0.9845, 0.5817], ["Ga", 0.0207, 0.8165, 0.7701], ["O", 0.7771, 0.2372, 0.9171], ["O", 0.8693, 0.5761, 0.6857], ["O", 0.0947, 0.5613, 0.7033], ["O", 0.8286, 0.5113, 0.8863], ["O", 0.1253, 0.6299, 0.4321], ["Ga", 0.4169, 0.0602, 0.705], ["O", 0.9838, 0.1243, 0.6132], ["O", 0.9355, 0.6618, 0.8383], ["Ga", 0.4272, 0.0547, 0.6005], ["O", 0.2084, 0.3792, 0.5773], ["Ga", 0.2225, 0.5375, 0.9088], ["O", 0.0803, 0.2355, 0.5307], ["Si", 0.7383, 0.3075, 0.9554], ["Si", 0.0318, 0.3969, 0.8033], ["Si", 0.1169, 0.444, 0.7283], ["O", 0.9784, 0.897, 0.5978], ["Ga", 0.8472, 0.0228, 0.8106], ["O", 0.901, 0.8686, 0.8096], ["Ga", 0.0913, 0.0919, 0.4916], ["O", 0.0584, 0.8378, 0.8835], ["O", 0.411, 0.26, 0.8892], ["Si", 0.9953, 0.8954, 0.5514], ["O", 0.4494, 0.9723, 0.458], ["O", 0.4002, 0.7256, 0.7443], ["Si", 0.845, 0.7693, 0.8395], ["O", 0.0061, 0.354, 0.7237], ["O", 0.0869, 0.2664, 0.8027], ["O", 0.4738, 0.2664, 0.8132], ["O", 0.2122, 0.2453, 0.9294], ["O", 0.8917, 0.1662, 0.6995]]}, "definitions": "The barrier for holes is the channel's valence edge less the insulator's, and that for electrons is the insulator's conduction edge less the channel's. By our own rule, the glass's valence edge passes over one filled level for every 20 anions, which in oxides usually puts it 0.2 to 0.7 eV under the highest, and with nitrogen can put it further. Its conduction edge passes over up to as many empty levels that are spread over fewer than ten atoms.", "run_times": ["r²SCAN and HSE06 on the channel's crystal in our DFT code (8 atoms): 44 s on 16 vCPUs (Intel Xeon).", "melt, quench and vibrations of the glass with PET-MAD, 6 runs (116 atoms): 928 to 2,333 s each on 4 vCPUs (AMD EPYC, Intel Xeon).", "r²SCAN relaxation of the glass in our DFT code, 6 runs (116 atoms): 116 to 770 s each on 16 vCPUs (AMD EPYC, Intel Xeon).", "levels of the glass in our DFT code, once with HSE06 and twice with dielectric-dependent PBE0, 6 runs (116 atoms): 387 to 1,150 s each on 16 vCPUs (AMD EPYC, Intel Xeon).", "melt and quench of the insulator on the channel with PET-MAD, 10 runs (249 atoms): 586 to 1,186 s each on 16 vCPUs (Intel Xeon).", "r²SCAN relaxation of the stack in our DFT code, 10 runs (249 atoms): 223 to 527 s each on 16 vCPUs (AMD EPYC, Intel Xeon)."]}